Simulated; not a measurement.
{"property": "adsorption energy", "adsorbate": "CO2", "adsorbate_name": "carbon dioxide", "adsorbate_formula": "CO2", "surface": "bare bixbyite In₂O₃(111)", "series": ["Adsorption of oxidants on bare bixbyite In₂O₃(111), changing the oxidant", "Adsorption of CO2 on bare oxides, changing the oxide", "Adsorption of CO2 on bixbyite In₂O₃(111), changing how the surface is ended"], "definition": "The energy of the slab with one adsorbate, less those of the relaxed clean slab and the free adsorbate, so that a negative one means binding. It has no zero-point, thermal or spin–orbit term.", "method": "Plane-wave PAW DFT, with a dipole correction and Gaussian smearing of 0.01 eV, extrapolated to none. r²SCAN+rVV10 relaxed the slabs at a cutoff of 570 eV with the Γ point. rev-vdW-DF2, RPBE-D3, HSE06-D3 and ωB97M-V are self-consistent single points on those structures, at 510 eV (570 for ωB97M-V). D3 is the dftd3 library's, with zero damping for RPBE and Becke–Johnson damping for HSE06. The free adsorbate is in a box, at Γ. The DFT code's cutoffs are the middle of a smooth edge, and its single points have its search for lower electronic states. The slab's runs have no spin, and that with the adsorbate was tested for a magnetic state.", "slab": "The slab was cut from the bulk crystal, with 3 trilayers, of which the lowest is held. Its back is bare and relaxed. Its cell has 72 O and 48 In, and one adsorbate on one side, which is 0.56 per nm².", "search": "The learned potential PET-MAD with D3 proposed poses from 80 starts and 24 further moves. DFT took a few steps in 10 trials, and went on to relax 5. The search was for the whole molecule, and didn't look for its reactions, whose products may lie much lower. Starts were put in contact, so a barrier may lie between the gas and a structure here.", "known_errors": "Against 25 measured energies of small molecules on bare MgO, TiO₂ and ZnO, r²SCAN+rVV10 passed our check. It missed them by 0.12 eV on average (20% of their mean), always binding too strongly, and changes between like cases by 0.08 eV (23%). The other methods' errors in the energies were 9% in rev-vdW-DF2, 17% in RPBE-D3, 24% in HSE06-D3 and 19% in ωB97M-V. In 76 adsorptions of molecules on silicon and, less often, its oxide and nitride, mostly weak ones, the mean differences from our values corrected to CCSD(T) were 8% (0.05 eV) for r²SCAN+rVV10, 10% for rev-vdW-DF2, 12% for ωB97M-V, 15% for RPBE-D3 and 17% for HSE06-D3. In 70 random cases, two searches that were at least as thorough as this one differed by over 0.05 eV in five (by up to 1.2 eV, or about 50%), and in a sixth only one of them found a minimum with the molecule whole. So a lower structure is missed in a few per cent or more. In 25 cases, 1.3 to 2 times the area moved the energy by 0.02 eV on average (1%), and 0.19 at most. In 27 cases on nine crystalline faces, a slab half as thick again moved it by 0.01 eV on average (1%) and 0.08 at most, but on rutile TiO₂(110) the thickness moved it by up to 0.3 eV (12%).", "adsorption_energy_eV": {"r²SCAN+rVV10": -0.82, "rev-vdW-DF2": -0.5, "RPBE-D3": -0.2, "HSE06-D3": -0.92, "ωB97M-V": -0.9}, "agreement": "The 5 functionals agree on the sign. They span 0.72 eV, or 88% of r²SCAN+rVV10's value.", "in_r²SCAN+rVV10": {"geometry": {"about": "A bond here is a distance within 0.4 Å of the sum of two covalent radii, or 0.3 Å with H.", "binding": "Its C is bonded to 1 O of the surface; 1 of its O is bonded to 1 In of the surface.", "bonds_to_the_surface": {"adsorbate C (which had bonds to 2 O) to surface O (which had bonds to 3 In)": {"ang": [1.43], "bond_index_ICOBI": [0.87]}, "adsorbate O (which had bonds to 1 C) to surface In (which had bonds to 5 O)": {"ang": [2.11], "bond_index_ICOBI": [0.47]}}, "height_of_its_lowest_O_over_the_outermost_O_ang": 1.01, "its_most_changed_bonds_free_and_adsorbed_ang": {"C–O": [[1.16, 1.303], [1.16, 1.198]]}, "angles_free_and_adsorbed_deg": {"at its bonded C": [[180.0], [129.1]]}, "largest_move_in_the_slab_but_for_H_ang": {"O": 0.24}, "shortest_distance_to_its_periodic_images_ang": 12.67}, "parts_of_the_energy_eV": {"straining_the_slab": 0.72, "straining_the_adsorbate": 2.52, "joining_the_two_in_those_shapes": -4.06}, "rVV10's_term_within_the_whole_eV": -0.19, "bader_charges_e": {"net_on_the_adsorbate's_atoms": -0.23, "at_its_closest_bonds_before_and_after": {"adsorbate C (which had bonds to 2 O)": [2.34, 2.24], "surface O (which had bonds to 3 In)": [-1.24, -1.23], "adsorbate O (which had bonds to 1 C)": [-1.17, -1.24], "surface In (which had bonds to 5 O)": [1.89, 1.96]}}, "dipole_of_the_free_adsorbate_debye": 0.0, "shift_of_the_vacuum_level_on_adsorption_eV": 0.71, "vibrations": {"about": "Harmonic and unscaled. The slab is fixed but for atoms bonded to the adsorbate (unless 6.5 or more times as heavy as their partner), so some modes are partly the slab's. The zero-point change is with all of it fixed. The adsorbed list has only modes with over 12% of their kinetic energy on the adsorbate. Modes against the surface are rough, and those under 100 cm⁻¹ aren't listed.", "free_per_cm": [2416, 1361, 668, 668], "adsorbed_per_cm": [1806, 1166, 845, 811, 723, 622, 314, 175, 140, 112], "change_of_zero_point_energy_on_adsorption_eV": 0.05}, "other_relaxed_structures": [{"binding": "Its C is bonded to 1 O of the surface; 1 of its O is bonded to 3 In of the surface. Within the slab 2 In–O bonds opened.", "closest_bonds": ["adsorbate C (which had bonds to 2 O) to surface O (which had bonds to 3 In), 1.30 Å", "adsorbate O (which had bonds to 1 C) to surface In (which had bonds to 6 O), 2.21 Å"], "energy_from_the_same_zero_eV": -0.82}, {"binding": "Its C is bonded to 1 In and 1 O of the surface; 2 of its O are each bonded to 1 In of the surface.", "closest_bonds": ["adsorbate C (which had bonds to 2 O) to surface O (which had bonds to 4 In), 1.39 Å", "adsorbate O (which had bonds to 1 C) to surface In (which had bonds to 5 O), 2.17 Å"], "energy_from_the_same_zero_eV": -0.72}, {"binding": "Its C is bonded to 1 O of the surface; 2 of its O are each bonded to 1 In of the surface.", "closest_bonds": ["adsorbate C (which had bonds to 2 O) to surface O (which had bonds to 3 In), 1.41 Å", "adsorbate O (which had bonds to 1 C) to surface In (which had bonds to 5 O), 2.23 Å"], "energy_from_the_same_zero_eV": -0.58}, {"binding": "No atom of it is within bonding distance of the surface, and it has no ordinary hydrogen bond.", "energy_from_the_same_zero_eV": -0.51}], "structure": {"about": "In Å, from the slab's nearest atom, with z along the outward normal.", "cell_ang": [[14.324, 0.0, 0.0], [-7.162, 12.405, 0.0], [0.0, 0.0, 25.0]], "adsorbate": ["O -1.97 0.55 0.92", "C -0.83 -0.03 1.16", "O -0.45 -0.58 2.16"], "nearest_atoms_of_the_slab": ["O 0.00 0.00 0.00", "In -1.76 1.34 -1.02", "In -0.16 -1.79 -1.30", "O -1.96 -0.60 -1.95", "O -1.82 3.45 -0.56", "O -3.70 1.83 -1.75", "In 1.69 1.13 -0.94", "O -1.71 -3.06 -0.63", "In -3.42 -2.16 -1.42", "O 0.00 1.99 -2.09"]}}, "orbital_levels_from_the_vacuum_eV": {"about": "A thin slab's edges differ from a thick crystal's, and may be those of either face. An empty level within 1.2 eV of the vacuum is left out.", "r²SCAN+rVV10": {"clean_slab_over_the_whole_zone": {"highest_filled": -6.5, "lowest_empty": -5.09}, "free_adsorbate": {"highest_filled": -9.39}, "with_the_adsorbate_on_the_mesh": {"highest_filled": -6.54, "lowest_empty": -5.77, "shares_of_those_on_the_adsorbate": [0.78, 0.01]}}, "HSE06": {"clean_slab_over_the_whole_zone": {"highest_filled": -7.18, "lowest_empty": -4.79}, "free_adsorbate": {"highest_filled": -10.29}, "with_the_adsorbate_on_the_mesh": {"highest_filled": -7.4, "lowest_empty": -5.5, "shares_of_those_on_the_adsorbate": [0.77, 0.01]}}}, "runs_below": "They are those on the slab with its adsorbate, and any that ran out of memory. The references' had like inputs, and are left out with their warnings. The first steps were stopped after six on purpose, which the DFT code can call a failure.", "run_times": ["search for poses with the learned potential PET-MAD-S 1.6.0 and D3 (123 atoms): 739 s on 16 vCPUs (Intel Xeon).", "r²SCAN+rVV10 first steps from several poses in the DFT code, 3 runs (123 atoms): 267 to 499 s each on 8 vCPUs (AMD EPYC, Intel Xeon).", "r²SCAN+rVV10 forces at displaced structures, for vibrations, in the DFT code (123 atoms): 1,035 s on 8 vCPUs (AMD EPYC).", "r²SCAN+rVV10 single point, 5 runs (123 atoms): 101 to 491 s each on 8 vCPUs (AMD EPYC, Intel Xeon).", "rev-vdW-DF2 and RPBE single points (123 atoms): 55 s on 8 vCPUs (AMD EPYC).", "HSE06 single point (123 atoms): 714 s on 8 vCPUs (Intel Xeon).", "ωB97M-V single point (123 atoms): 2,032 s on 8 vCPUs (AMD EPYC)."]}